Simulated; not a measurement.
{"formula": "Zr2IrPd", "space_group": "Amm2", "property": "plasma frequency and Fermi velocity", "method": {"name": "r²SCAN", "program": "The DFT code and BoltzTraP2 26.3.1", "known_error": "In our tests on 28 metals, its plasma frequencies missed the measured ones by 13% in the median and were mostly too high, most of all in the magnets Fe and FeSn, at 1.7 and 2.6 times the measured."}, "notes": ["BoltzTraP2 interpolated the bands from 478 irreducible k-points. The sums over the Fermi surface are at 300 K, without spin–orbit coupling. The plasma frequency is Drude's, unscreened. All electrons are taken to have one mean free path λ, which isn't calculated. Correlations that make electrons heavier are left out."], "values": {"plasma_frequency_eV": 3.96, "rms_fermi_velocity_1e5_m_per_s": 3.66, "resistivity_times_mean_free_path_1e-16_ohm_m2": 12.7, "lowest_plasma_frequency_eV": 3.31, "highest_plasma_frequency_eV": 4.29, "resistivity_times_mean_free_path_along_best_axis_1e-16_ohm_m2": 11.3, "resistivity_times_mean_free_path_along_worst_axis_1e-16_ohm_m2": 16.4}, "structure": {"cell": {"a": 4.401, "b": 3.263, "c": 10.337}, "sites": [["Zr", "2a", 0, 0, 0], ["Zr", "2b", 0.5, 0, 0.283], ["Ir", "2a", 0, 0, 0.7344], ["Pd", "2b", 0.5, 0, 0.5518]], "relaxed_in": "r²SCAN", "starting_structure": "a calculated one from the Open Quantum Materials Database"}, "ground_state": {"method": "r²SCAN", "program": "dft", "energy_above_hull_meV_per_atom": 18, "magnetic_order": "none"}, "notes_on_the_results": {"notes": ["The plasma frequency is 4.29 eV along b, 4.20 along a and 3.31 along c, with a root mean square of 3.96. On their own k-mesh, these sums have 0.83 states per eV and atom at the Fermi level.", "The resistivity times λ is 11.3 × 10⁻¹⁶ Ω m² along b, 11.4 along a and 16.4 along c, with a harmonic mean of 12.7.", "The remaining notes are on the crystal's structure and ground state.", "The crystal lies 18 meV per atom above another structure of this formula, one built by analogy with a form of Zr₂IrZn, in space group P2_1/m."]}, "run_times": {"this_property": ["r²SCAN single point with band energies, 3 runs (4 atoms, 576 k-points): from 19 s (bands at 192 k-points) to 24 s (bands at 320 k-points) on 4 vCPUs (Intel Xeon), summing to 66 s.", "BoltzTraP2, band interpolation and Boltzmann transport, 2 runs (4 atoms, 4 bands): 5 s (192 irreducible k-points) and 5 s (478 irreducible k-points) on 4 vCPUs (AMD EPYC).", "Together these used 5.1 vCPU-minutes."]}}